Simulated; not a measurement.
{"formula": "Mn2O3F", "space_group": "C2", "property": "band gap", "method": {"name": "HSE06, without phonons or spin–orbit coupling", "program": "dft", "known_error": "In our tests on 44 magnetic insulators of 3d metals, HSE06 missed the measured gap, mostly an edge of absorption, by 0.7 eV on average, and was usually too wide."}, "notes": ["HSE06 can hold up moments and open a false gap in a compound that is really a metal, as many with one d electron or a mixed valence are.", "The remaining notes are on the crystal's structure and ground state.", "r²SCAN+U can choose the wrong magnetic order, or give one to a crystal that really has none."], "caution": "The crystal's structure or ground state is in some doubt; see the notes after the results.", "values": {"band_gap_eV": 0.52, "gap_type": "direct", "valence_top_at": "Γ", "conduction_bottom_at": "Γ", "least_direct_gap_eV": 0.52, "sizes_of_the_largest_moments_within_atomic_spheres_μB": {"Mn": 3.35}}, "structure": {"cell": {"a": 8.579, "b": 6.502, "c": 6.908, "beta": 110.7}, "sites": [["Mn", "2a", 0, 0, 0], ["Mn", "2b", 0, 0.9911, 0.5], ["Mn", "4c", 0.1658, 0.4709, 0.1653], ["Mn", "4c", 0.1675, 0.4506, 0.6658], ["O", "2a", 0, 0.2848, 0], ["O", "4c", 0.0634, 0.4551, 0.3715], ["O", "4c", 0.0997, 0.9765, 0.2958], ["O", "4c", 0.1751, 0.1648, 0.6718], ["O", "4c", 0.2316, 0.98, 0.0415], ["F", "2a", 0, 0.7, 0], ["F", "4c", 0.1553, 0.7556, 0.6548]], "relaxed_in": "r²SCAN+U (U = 1.7 eV on Mn)", "starting_structure": "a calculated one from the Materials Project"}, "ground_state": {"method": "r²SCAN+U", "program": "dft", "energy_above_hull_meV_per_atom": 42, "band_gap_eV": 0.0, "magnetic_order": "ferromagnetic", "kind_of_order_is_decided_in_this_method": false}, "notes_on_the_results": {"notes": ["Both edges belong to the majority spin.", "The structure was relaxed as a metal's, since r²SCAN+U leaves it no gap.", "The remaining notes are on the crystal's structure and ground state.", "Another structure of this formula, one from the Materials Project in space group Amm2, lies 8 meV per atom below the crystal.", "The gap depends on the magnetic order: on the k-points of the final runs in r²SCAN+U, an order with opposed spins at +9.5 meV per Mn has a gap of about 0.5 eV, where the given order has none.", "The crystal comes out as a metal with its U, which suits insulators: a U favours moments, and an order of charges or orbitals that would open a gap can be missed."]}, "run_times": {"this_property": ["HSE06 single point with band energies, 3 runs (18 atoms, 100 k-points, spin-polarised): from 95 s (bands at 5 k-points) to 4.3 min (bands at 11 k-points) on 16 vCPUs, summing to 9.1 min.", "PBEsol+U single point, 6 runs (18 atoms, 18 k-points, spin-polarised): 13 to 21 s each on 4 vCPUs (Intel Xeon), summing to 1.7 min.", "PBEsol+U search for the lowest filling of the orbitals (18 atoms, 18 k-points, spin-polarised, light settings): 35 s on 4 vCPUs (Intel Xeon).", "Together these used 2.6 vCPU-hours."]}}